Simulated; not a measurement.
{"formula": "Cu3SbSe3", "space_group": "Pnma", "property": "lattice thermal conductivity", "of": {"temperature_K": 600}, "method": {"name": "the phonons' Boltzmann equation with three-phonon, four-phonon and isotope scattering, and wave-like tunnelling between branches, on forces from r²SCAN", "program": "The DFT code, phono3py 4.13 and FourPhonon 1.3, with our own scripts for the force constants", "known_error": "In our tests near 300 K, some in PBEsol, crystals that were too anharmonic for this method or had imaginary modes came out at 0.3 to 4 times the measured value."}, "notes": ["An element's sites are numbered in the order in which the structure lists them.", "Wavevectors q are in the reciprocal axes of the conventional cell.", "The values leave out spin–orbit coupling.", "The remaining notes are on the crystal's structure and ground state.", "r²SCAN puts Cu's and Ag's filled d levels too high, so such a compound's gap is typically 0.6 to 1.1 eV too narrow, and can close."], "caution": "Some of these results are doubtful; see the notes after them.", "structure": {"cell": {"a": 8.017, "b": 10.604, "c": 6.829}, "sites": [["Cu", "4c", 0.209, 0.25, 0.0532], ["Cu", "8d", 0.1034, 0.0508, 0.2269], ["Sb", "4c", 0.2472, 0.25, 0.6165], ["Se", "4c", 0.0089, 0.25, 0.3555], ["Se", "8d", 0.1576, 0.0598, 0.8449]], "relaxed_in": "r²SCAN", "starting_structure": "a measured one from the Crystallography Open Database"}, "values": {"conductivity_W_per_m_K": null}, "measured": ["The measured thermal conductivity of the lattice is 0.49 W/(m K), at 300 K (quoted by Skoug, thesis, 2011).", "Defects scatter too, so a real sample's value tends to lie below a perfect crystal's."], "ground_state": {"method": "r²SCAN", "program": "dft", "energy_above_hull_meV_per_atom": 31, "magnetic_order": "none"}, "notes_on_the_results": {"notes": ["The conductivity isn't settled, since in displacements as large as thermal motion's at 600 K the cubic forces are 38.8% of the harmonic ones, and we trust force constants of the lattice at rest only up to 30%. The fitted force constants give no imaginary phonon.", "Its phonons' widths are on average 44.6% of their frequencies, counting none as over 100%, where we trust this perturbation theory only up to 8%. Without four-phonon scattering, whose calculated rates are unsure once they are so high, the mean width would be 22.5%. The solution itself came to 0.32 W/(m K), as a mean over directions. That and the figures below may be far off, and count as no values. In our tests, crystals that were too anharmonic mostly came out at 0.4 to 0.9 times their measured conductivities, but CuI at 4 times. The force constants were fitted to the forces in 50 randomly displaced supercells, with Born charges found by perturbation theory with r²SCAN.", "By direction, the solution came to 0.35 W/(m K) along a, 0.38 along b and 0.24 along c.", "The heat capacity is 1.98 MJ/(m³ K). In displacements as large as classical thermal motion's, the cubic forces are 39% of the harmonic ones. The strongest bonds set that figure, which says little of a loosely held atom. Over all the modes, most of which carry little heat, the phonons' widths are on average 44.6% of their frequencies, and would be 22.5% without four-phonon scattering. Four-phonon collisions make 37% of the scattering of those that carry the heat.", "Half of the heat is carried by phonons below 20 cm⁻¹, and nine tenths below 82, in a spectrum that reaches 223. Half is carried by free paths of over 6.2 nm, in modes that hold 0.19% of the heat capacity. Half is carried by phonons that are faster than 1.6 km/s, and half by those that live longer than 3.9 ps. These medians follow whichever modes still carry the heat, so more scattering can raise them.", "By frequency, in steps of 20 cm⁻¹ from zero, the shares of the heat are 49, 31, 5, 4, 3 and 3%, with 5% above 120. By branch, counted from the lowest at each wavevector, the first 6 carry 28, 46, 5, 0, 1 and 0%, and the other 78 together 20%.", "These are the 8 modes with the largest shares of the heat on this mesh of 175 wavevectors, each with its number of equivalent wavevectors, its frequency, speed and lifetime, and their joint share: branch 1 at q = (1/5, 0, 0), ×2, 14 cm⁻¹, 1.6 km/s, 11 ps, 6.7%; branch 2 at q = (0, 1/5, 1/7), ×4, 17 cm⁻¹, 1.7 km/s, 7.8 ps, 6.7%; branch 2 at q = (1/5, 1/5, 0), ×4, 20 cm⁻¹, 1.7 km/s, 5.6 ps, 5.9%; branch 2 at q = (1/5, 1/5, 1/7), ×8, 23 cm⁻¹, 1.6 km/s, 3.4 ps, 5.4%; branch 1 at q = (0, 1/5, 0), ×2, 12 cm⁻¹, 1.9 km/s, 9.0 ps, 5.0%; branch 2 at q = (1/5, 0, 0), ×2, 16 cm⁻¹, 1.8 km/s, 6.3 ps, 4.9%; branch 2 at q = (0, 1/5, 0), ×2, 12 cm⁻¹, 1.9 km/s, 8.6 ps, 4.9%; branch 2 at q = (1/5, 0, 1/7), ×4, 20 cm⁻¹, 1.7 km/s, 4.7 ps, 4.7%. The modes nearest Γ also stand for the longer waves that the mesh misses, so their shares, and those of the lowest frequencies, depend on the mesh. The four-phonon rates are sampled at random, so the lifetime and share of a mode that is scattered mostly that way can be far off.", "It would be 19% higher without four-phonon scattering, the same with one isotope of each element, and the same by relaxation times, which treat every collision as resisting the flow. Tunnelling between modes gives 76% of it, or 0.24 W/(m K), which is left out of the shares of the heat above. Our own correction for the longest sound waves, which phono3py's mesh samples poorly, gives 6% of the conductivity. In grains of 100 nm, whose walls scatter every phonon, it is 0.31 W/(m K), or 97% as much. That includes 0.24 W/(m K) of tunnelling, which was calculated again with the walls' scattering added to the modes' widths. Of the heat in those grains, tunnelling aside, half is carried below 20 cm⁻¹ and nine tenths below 86, and the lowest three branches carry 77%. With tunnelling, the conductivity within such a grain is 0.34 W/(m K) along a, 0.37 along b and 0.24 along c. Tunnelling isn't calculated again for the mean values without four-phonon scattering and with one isotope of each element, but is held at 0.24 W/(m K).", "By the fitted force constants, the lowest optical mode at Γ is 34 cm⁻¹, with 73% of its kinetic energy on Cu (39% on Cu2 and 34% on Cu1), 14% on Se (11% on Se1) and 13% on Sb; and the lowest mode of the waves that double the cell, at q = (0, 1/2, 0), is 28 cm⁻¹, moving the atoms mostly along a, with 41% of its kinetic energy on Cu (25% on Cu2 and 16% on Cu1), 39% on Se (23% on Se2 and 15% on Se1) and 21% on Sb. Under 40 cm⁻¹ the fit can be off by tens of cm⁻¹, and can hide a weak instability. A mode can be low because its atoms are heavy, so these shares needn't show which atom is held most loosely.", "At 600 K its phonons are strongly damped. Heat then also shifts their frequencies, which is left out, and can change the value by a third or more.", "A separate calculation of its harmonic spectrum, by frozen waves, found no imaginary mode at its own wavevectors."]}, "run_times": {"this_property": ["Drawing of randomly displaced supercells: 2 s on 4 vCPUs (AMD EPYC).", "r²SCAN single point, 54 runs: from 20 s (84 atoms, 6 k-points) to 2.8 min (140 atoms, 6 k-points) on 16 vCPUs, summing to 57 min.", "r²SCAN DFPT permittivity and Born charges with their ground state (28 atoms, 54 k-points, further k-points of its own for the field's response): 4.5 min on 16 vCPUs (AMD EPYC).", "phono3py and FourPhonon, phonon Boltzmann transport with three-phonon scattering and randomly sampled four-phonon processes, after a fit of force constants to given forces (28 atoms, 175 three-phonon q-points): 4.3 min on 16 vCPUs (AMD EPYC).", "Together these used 18 vCPU-hours."]}}